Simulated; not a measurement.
{"formula": "Y6Sb2Te3Se", "space_group": "C2/m", "property": "band gap", "method": {"name": "HSE06, without phonons or spin–orbit coupling, but for the values that name the coupling", "program": "dft", "known_error": "In our tests HSE06 closed several narrow gaps, of up to 0.3 eV, and an optical one of 0.75 eV. A zero can also be false where the real crystal has a lower symmetry."}, "notes": ["The calculation keeps the crystal's symmetry, so it could miss a gap that needs orbitals or charges to order, or atoms to pair."], "structure": {"cell": {"a": 18.846, "b": 4.299, "c": 8.64, "beta": 103.78}, "sites": [["Y", "4i", 0.1557, 0, 0.5834], ["Y", "4i", 0.1681, 0, 0.0761], ["Y", "4i", 0.499, 0, 0.2745], ["Sb", "4i", 0.334, 0, 0.1687], ["Te", "2a", 0, 0, 0], ["Te", "4i", 0.3307, 0, 0.665], ["Se", "2c", 0, 0, 0.5]], "relaxed_in": "r²SCAN+rVV10", "starting_structure": "a calculated one from the Alexandria database"}, "values": {"band_gap_eV": 0.0, "band_gap_with_spin_orbit_eV": 0.0}, "ground_state": {"method": "r²SCAN+rVV10", "program": "dft", "energy_above_hull_meV_per_atom": 23, "band_gap_eV": 0.0, "band_gap_with_spin_orbit_eV": 0.0, "magnetic_order": "none"}, "notes_on_the_results": {"notes": ["When HSE06 is made self-consistent with spin–orbit coupling, there is still no gap."]}, "run_times": {"this_property": ["HSE06 single point with band energies (12 atoms, 80 k-points, bands at 11 k-points): 36 s on 32 vCPUs (AMD EPYC).", "r²SCAN+SOC single point with band energies (12 atoms, 96 k-points, with a search for the band edges over many further k-points): 30 s on 16 vCPUs (AMD EPYC).", "HSE06+SOC single point with band energies (12 atoms, 80 k-points, bands at 2 k-points): 9.4 min on 16 vCPUs (AMD EPYC).", "r²SCAN single point (12 atoms, 36 k-points): 12 s on 4 vCPUs (AMD EPYC).", "r²SCAN single point (12 atoms, 288 k-points): 14 s on 16 vCPUs (AMD EPYC).", "r²SCAN single point with band energies (12 atoms, 135 k-points, bands at 196 k-points): 15 s on 16 vCPUs (AMD EPYC).", "Together these used 3.1 vCPU-hours."]}}